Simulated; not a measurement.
{"formula": "BaSc2Te4", "space_group": "Cmcm", "property": "spin–orbit splittings at the band edges", "method": {"name": "r²SCAN with spin–orbit coupling", "program": "dft", "known_error": "In our tests on 11 semiconductors with no atom heavier than tellurium, r²SCAN's split-off energies were typically 5% under the measured ones (in Carrier and Wei, arXiv:cond-mat/0403409), while its gaps are usually too narrow, and its spin splittings have had only one test against measurement (Sakano et al., arXiv:1205.3005)."}, "notes": ["The bands, and so the gap, were made self-consistent with spin–orbit coupling, with no atom moved.", "The crystal has an inversion, which with time reversal keeps every level twofold, so no band's spins are split.", "Coordinates of k are in the reciprocal axes of the conventional cell.", "The remaining notes are on the crystal's structure and ground state.", "With spin–orbit coupling a gap in r²SCAN+rVV10 is usually too narrow, so it needn't be nearer the real one than the gap without."], "caution": "The crystal's structure or ground state is in some doubt; see the notes after the results.", "values": {"r²SCAN_gap_without_the_coupling_eV": 0.41, "r²SCAN_gap_with_the_coupling_eV": 0.16, "valence_top_at": "Γ", "conduction_bottom_at": "zone-boundary point k = (0, 1, 0)", "valence_spin_splitting_meV": 0, "valence_spin_splitting_coefficient_α_eV_Å": 0, "conduction_spin_splitting_meV": 0, "conduction_spin_splitting_coefficient_α_eV_Å": 0}, "structure": {"cell": {"a": 4.333, "b": 14.026, "c": 14.698}, "sites": [["Ba", "4c", 0, 0.1108, 0.25], ["Sc", "8f", 0, 0.3659, 0.0654], ["Te", "4a", 0, 0, 0], ["Te", "4c", 0, 0.4253, 0.25], ["Te", "8f", 0, 0.2668, 0.6083]], "relaxed_in": "r²SCAN+rVV10", "starting_structure": "a calculated one from the Alexandria database"}, "ground_state": {"method": "r²SCAN+rVV10", "program": "dft", "energy_above_hull_meV_per_atom": 44, "magnetic_order": "none"}, "notes_on_the_results": {"notes": ["Without the coupling, the valence edge at Γ has three levels within 150 meV. With it, the second pair of levels there lies 78 meV lower than the first, and the third 559 meV lower. The closest fit to one threefold level has a split-off energy of 506 meV. That doesn't count as a value, since without the coupling another level lies 422 meV lower, and the coupling here may be strong enough to mingle the two.", "Without the coupling, the conduction edge isn't a threefold level that lies clear of the other bands, so it gets no split-off energy.", "The remaining notes are on the crystal's structure and ground state.", "The crystal lies 44 meV per atom above another structure of this formula, one from the Materials Project in space group Pnma.", "In r²SCAN+rVV10, a gap as narrow as this crystal's is often half the real one, or less."]}, "run_times": {"this_property": ["r²SCAN single point, 2 runs (14 atoms): 14 s (24 k-points) and 27 s (96 k-points) on 4 vCPUs (AMD EPYC).", "r²SCAN single point with band energies, 2 runs (14 atoms, 80 k-points): 11 s (bands at 22 k-points) and 20 s (bands at 84 k-points) on 16 vCPUs (AMD EPYC).", "r²SCAN+SOC single point with band energies (14 atoms, 40 k-points, with a search for the band edges over many further k-points): 26 s on 16 vCPUs (AMD EPYC).", "Together these used 18 vCPU-minutes."]}}